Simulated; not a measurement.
{"formula": "Cu3In2GaSe6", "space_group": "C2", "property": "point defect", "of": {"defect": "Se vacancy", "site": ["Se", "4c", 0.2306, 0.3798, 0.4897]}, "method": {"name": "DD-RSH-CAM supercell at one k-point, with the atoms held where r²SCAN left them after a search in PBEsol, and corrected for its size", "program": "VASP 6.6.1, with our DFT code for the band gap and the permittivities, and pydefect 0.10.1 for the correction", "known_error": "Seven anion vacancies' levels were 0.2 eV from measured ones on average."}, "notes": ["The remaining notes are on the crystal's structure and ground state.", "r²SCAN puts Cu's and Ag's filled d levels too high, so such a compound's gap is typically 0.6 to 1.1 eV too narrow, and can close."], "caution": "Some of these results are doubtful; see the notes after them.", "values": {"host_band_gap_eV": 1.38, "stable_charges": [0], "transition_levels": []}, "structure": {"cell": {"a": 8.107, "b": 11.491, "c": 12.828, "beta": 108.41}, "sites": [["Cu", "2a", 0, 0, 0], ["Cu", "2b", 0, 0.2508, 0.5], ["Cu", "4c", 0.1661, 0.502, 0.3288], ["Cu", "4c", 0.1717, 0.7517, 0.8412], ["In", "2a", 0, 0.501, 0], ["In", "2b", 0, 0.7516, 0.5], ["In", "4c", 0.1656, 1.0014, 0.3295], ["Ga", "4c", 0.1659, 0.2509, 0.8318], ["Se", "4c", 0.0745, 0.6287, 0.6802], ["Se", "4c", 0.0765, 0.8686, 0.1552], ["Se", "4c", 0.089, 0.3692, 0.1752], ["Se", "4c", 0.0968, 0.1321, 0.6652], ["Se", "4c", 0.2306, 0.3798, 0.4897], ["Se", "4c", 0.2326, 0.1303, -0.0034]], "relaxed_in": "r²SCAN", "starting_structure": "a calculated one from the Materials Project"}, "ground_state": {"method": "r²SCAN", "program": "our DFT code", "energy_above_hull_meV_per_atom": 4, "magnetic_order": "none"}, "notes_on_the_results": {"notes": ["Those differ slightly, which adds to the error of any difference between the runs, and can by itself fail a check.", "Charges from +2 to −2 were calculated, in a supercell of 72 atoms whose images lie 11.5 Å apart. There, at one mean-value k-point, away from Γ, VASP relaxed 15 defect structures with PBEsol, and then, with r²SCAN, the best at each charge that the defect held. A relaxation stops, often at its first step in the second functional, once it is predicted to gain under 4 meV more in the first or 8 meV in the second, and that gain is counted. One that runs out of steps may have up to 50 meV left. The size correction (after Kumagai and Oba) uses a static permittivity of 11.7 to 12.3 by axis, from our DFT code's perturbation theory with r²SCAN. That functional gives this crystal a direct gap of only 0.20 eV, so the permittivity is a rough one, from a coarse k-mesh that avoids the points of high symmetry. Of three sites it is on the one that is lowest at a charge of +2, by 0.35 and 0.57 eV in PBEsol. Its other charges were started only there, and on another site its levels may differ. Of the six sites that Se has, only three were calculated.", "VASP then ran DD-RSH-CAM on three of the defect's structures and on the perfect cell, with the atoms held. Those are the states that were stable in r²SCAN or might become so, and the hybrid hasn't tested any other charge. The valence-band top is the perfect cell's highest level, moved by r²SCAN's step from its k-point to the true top, and the gap of 1.4 eV is DD-RSH-CAM's by our DFT code. DD-RSH-CAM's share of exact exchange falls from 100% at short range to 9% at long range, which is the inverse of the crystal's electronic permittivity, and is half way between at 0.4 Å. In our tests DD-RSH-CAM gives Cu₂O its measured gap, but makes those of CuCl, CuBr and CuI 0.5 to 0.8 eV too wide.", "The defect is neutral at every Fermi level, with no level found in the gap. No positive state was found to be stable in the gap. No negative state was found to be stable in the gap (though the crossing (0/−1) lies only 0.44 eV inside the conduction band).", "Counting from the valence-band top, the study from r²SCAN's energies, in HSE06's gap of 1.0 eV, has no level in the gap.", "At a charge of 0, its 2 nearest Cu (at first 2.42 Å away) move about 0.55 Å outwards, and its 2 nearest In (at first 2.61 Å away) move about 0.5 Å inwards."]}, "run_times": {"this_property": ["Our DFT code, r²SCAN DFPT permittivity and Born charges with their ground state (24 atoms, 75 k-points, 768-point k-mesh for the field's response in a reduced basis): 36 min on 32 vCPUs (AMD EPYC).", "Our DFT code, r²SCAN DFPT permittivity and Born charges with their ground state (24 atoms, 18 k-points): 20 min on 16 vCPUs (AMD EPYC).", "Our DFT code, r²SCAN DFPT permittivity and Born charges with their ground state (24 atoms, 288 k-points, further k-points of its own for the field's response): 16 min on 16 vCPUs (AMD EPYC).", "Our DFT code, RPA@r²SCAN dielectric matrix at one q-point with its ground state (24 atoms, 2 k-points, 2,365 empty bands, 100 eV screening cutoff): 2.5 min on 16 vCPUs (AMD EPYC).", "Our DFT code, DD-RSH-CAM single point (24 atoms, 30 k-points): 9.4 min on 32 vCPUs (AMD EPYC).", "Our DFT code, r²SCAN single point (24 atoms, 18 k-points): 31 s on 4 vCPUs (AMD EPYC).", "Our DFT code, HSE06 single point, 2 runs (24 atoms, 30 k-points): 5.0 to 5.2 min each on 32 vCPUs (AMD EPYC).", "Our DFT code, HSE06 single point with band energies (24 atoms, 30 k-points, bands at 5 k-points): 8.4 min on 32 vCPUs (AMD EPYC).", "Our DFT code, r²SCAN single point with band energies (24 atoms, 45 k-points, bands at 4 k-points): 22 s on 16 vCPUs (AMD EPYC).", "Our DFT code, r²SCAN DFPT Γ-point phonons with their ground state (24 atoms, 18 k-points): 3.8 min on 16 vCPUs (AMD EPYC).", "pydefect, finite-size charge corrections, 15 runs: 2 to 3 s each on 4 vCPUs (AMD EPYC), summing to 32 s.", "Its runs, timed or not, include those on the perfect crystal, and the semilocal search for the defect's structures."]}}